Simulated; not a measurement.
{"formula": "ZrPtZnIn", "space_group": "F-43m", "property": "relaxed structure and formation energy", "method": {"name": "r²SCAN", "program": "our DFT code", "known_error": "On alloys and other crystals with few anions or none in our tests, it missed measured formation enthalpies by 0.05 eV per atom and volumes by 1.5% on average. Its competing phases and elements may have used any of our builds. Put on one zero, their energies agreed within 0.13 meV per atom in nine of ten, but about one magnetic run in fifty ended in another state."}, "notes": ["A learned potential took the relaxation's first steps, and DFT finished it. No distortion of lower symmetry was looked for, except any that an order of spins or orbitals brings, so the crystal may be unstable against one.", "The values with spin–orbit coupling rest on a further run, with no atom moved. All the others leave it out. In our tests on six compounds, our DFT code and VASP differed by 0.01 eV per atom on average in the coupling's effect on the formation energy.", "The hull is built from a list of measured and predicted phases of these elements, in the same method. Most of those were relaxed by a learned potential and then loosely by DFT, which in a few left the potential's cell as it was.", "In our tests the cohesive energies of 22 transition metals missed by 0.4 eV per atom on average, and a compound carries its elements' errors in proportion.", "The states at the Fermi level are averaged over about 0.1 eV.", "Our list of phases has no other structure of this formula, so none was compared."], "structure": {"cell": {"a": 6.59}, "sites": [["Zr", "4a", 0, 0, 0], ["Pt", "4c", 0.25, 0.25, 0.25], ["Zn", "4d", 0.75, 0.75, 0.75], ["In", "4b", 0.5, 0.5, 0.5]], "relaxed_in": "r²SCAN", "before_relaxation": {"source": "a calculated one from the Alexandria database", "space_group": "F-43m", "cell": {"a": 6.643}, "sites": [["Zr", "4a", 0, 0, 0], ["Pt", "4c", 0.25, 0.25, 0.25], ["Zn", "4d", 0.75, 0.75, 0.75], ["In", "4b", 0.5, 0.5, 0.5]]}}, "values": {"formation_energy_eV_per_atom": -0.627, "energy_above_hull_meV_per_atom": 95, "cohesive_energy_eV_per_atom": 4.44, "band_gap_eV": 0.0, "states_at_fermi_level_per_eV_per_atom": 0.36, "unenhanced_sommerfeld_coefficient_mJ_per_K2_per_mol_of_atoms": 0.85, "density_g_per_cm3": 10.83, "volume_Å3_per_atom": 17.89, "magnetic_order": "none", "formation_energy_with_spin_orbit_eV_per_atom": -0.616, "band_gap_with_spin_orbit_eV": 0.0, "states_at_fermi_level_with_spin_orbit_per_eV_per_atom": 0.36, "dimensions_of_bonding": 3, "is_polar": false, "nearest_neighbours_Å": {"Pt–In": 2.85, "Zr–Pt": 2.85, "Zr–Zn": 2.85}, "neighbours": {"Zr": "4 Pt at 2.85 Å, 4 Zn at 2.85 Å and 6 In at 3.30 Å", "Pt": "4 Zr at 2.85 Å, 4 In at 2.85 Å and 6 Zn at 3.30 Å", "Zn": "4 Zr at 2.85 Å, 4 In at 2.85 Å and 6 Pt at 3.30 Å", "In": "4 Pt at 2.85 Å, 4 Zn at 2.85 Å and 6 Zr at 3.30 Å"}, "lowest_mixture_of_other_formulas": [{"formula": "ZrPtZn", "space_group": "Cmcm", "share_of_atoms": 0.469, "formation_energy_eV_per_atom": -0.914, "structure_is_from": "Alexandria"}, {"formula": "Zr2Zn3In3", "space_group": "Pmmm", "share_of_atoms": 0.25, "formation_energy_eV_per_atom": -0.371, "structure_is_by_analogy": true}, {"formula": "PtIn2", "space_group": "Fm-3m", "share_of_atoms": 0.188, "formation_energy_eV_per_atom": -0.608, "structure_is_from": "the Materials Project"}, {"formula": "ZrPtIn", "space_group": "P-62c", "share_of_atoms": 0.094, "formation_energy_eV_per_atom": -0.932, "structure_is_by_analogy": true}], "energy_above_that_mixture_meV_per_atom": 95}, "notes_on_the_results": {"notes": ["The formation energy is relative to ω-Zr (lower in r²SCAN than its usual form), fcc Pt, hcp Zn and tetragonal In.", "No lower state came from starting with parallel spins."]}, "run_times": {"relaxation_and_ground_state": ["The learned potential PET-MAD, first guess at the structure, which DFT may not use (4 atoms): 9 s on 4 vCPUs (AMD EPYC).", "Our DFT code, r²SCAN single point, 4 runs (4 atoms): from 5 s (432 k-points, light settings) to 8 s (432 k-points, spin-polarised, light settings) on 4 vCPUs (AMD EPYC), summing to 29 s.", "Our DFT code, r²SCAN relaxation, 2 runs (4 atoms, 3 steps): 9 s (8×8×8 k-mesh) and 18 s (14×14×14 k-mesh) on 4 vCPUs (AMD EPYC).", "Our DFT code, r²SCAN single point with band energies (4 atoms, 9×9×9 k-mesh, bands at 108 k-points): 12 s on 4 vCPUs (AMD EPYC).", "Our DFT code, r²SCAN single point with density of states (4 atoms, 2,000 k-points): 13 s on 4 vCPUs (AMD EPYC).", "Our DFT code, r²SCAN+SOC single point with density of states (4 atoms, 2,000 k-points): 12 s on 16 vCPUs (AMD EPYC).", "Together these used 9.2 vCPU-minutes."]}}